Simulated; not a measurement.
{"formula": "Rb2TbYO4", "space_group": "P-3m1", "property": "point defect", "of": {"defect": "Y vacancy"}, "method": {"name": "r²SCAN supercell at one k-point, searched from several starting structures in PBEsol, corrected for its size, and set against HSE06's band edges", "program": "VASP 6.6.1, with our DFT code for the band edges and the permittivity, and pydefect 0.10.1 for the correction", "known_error": "This sort of defect wasn't checked systematically, but donors' levels deeper than 0.1 eV were 0.4 eV from measured ones on average, and anion vacancies' 0.6 eV, and localised holes were up to 0.8 eV too deep; formation energies were 0.5 eV off for Schottky and Frenkel pairs, nearly all in halides, and a like calculation of neutral oxygen vacancies was 0.8 eV off."}, "notes": ["Charges from +3 to −3 were calculated, in a supercell of 72 atoms whose images lie 10.5 Å apart. There, at one mean-value k-point, away from Γ, VASP relaxed 50 defect structures with PBEsol, and then, with r²SCAN, the best at each charge that the defect held. A relaxation stops, often at its first step in the second functional, once it is predicted to gain under 4 meV more in the first or 8 meV in the second, and that gain is counted. One that runs out of steps may have up to 50 meV left. The size correction (after Kumagai and Oba) uses a static permittivity of 9.9 to 15.9 by axis.", "Aligned by the mean electrostatic potential, HSE06's valence-band top lies 0.73 eV below r²SCAN's, and its conduction-band bottom 0.26 eV above r²SCAN's, whose gap is 4.32 eV with the supercell's settings. The 4f electrons of Tb are held in the core, so any band edge, level or trapping that they would bring is left out. Unless it is said below, a deep level stays put while those edges move, so its depth changes by that edge's shift.", "The competing phases have Tb only as trivalent, so a real phase with another valence could raise the defect's least cost.", "At a charge of −1 or above, the vacancy's holes can bond the anions around it in many ways. So further starting structures brought those anions together, or moved one towards the empty site. The most promising new structures, if any, were also relaxed in r²SCAN, and count where it finds them clearly lower. A still lower one isn't ruled out. A real Tb ion may take a hole itself, and turn tetravalent, so a state or level that has holes on other atoms may not be real.", "The remaining notes are on the crystal's structure and ground state.", "Tb is calculated as trivalent, with its 4f electrons held in the core, so their moment and levels are left out. Its PAW file is pslibrary's, regenerated with an added f projector that was set by agreement with VASP.", "Tb's filled 4f level can really lie above the anions' bands, and narrow the gap greatly.", "The gap in r²SCAN is usually too narrow, unless a real 4f level lies inside it."], "caution": "Some of these results are doubtful; see the notes after them.", "structure": {"cell": {"a": 3.489, "c": 13.017}, "sites": [["Rb", "2d", "1/3", "2/3", 0.2505], ["Tb", "1a", 0, 0, 0], ["Y", "1b", 0, 0, 0.5], ["O", "2d", "1/3", "2/3", 0.5877], ["O", "2d", "1/3", "2/3", 0.9112]], "relaxed_in": "r²SCAN", "starting_structure": "a calculated one from the Open Quantum Materials Database"}, "values": {"host_band_gap_eV": 5.31, "stable_charges": null, "transition_levels": [{"charges": "-1/-2", "above_valence_band_eV": null, "below_conduction_band_eV": null}, {"charges": "-2/-3", "above_valence_band_eV": 2.46, "below_conduction_band_eV": 2.85, "kind": "hole localised at the defect"}], "formation_energy_with_fermi_level_at_valence_band_top_eV": {"+3": 3.62, "+1": 4.21, "-1": null, "-2": 7.65, "-3": 10.11}, "formation_energy_with_fermi_level_in_mid_gap_eV": 2.15, "growth_for_these_energies": {"favours_the_defect": "most", "chemical_potentials_from_elements_at_0_K_eV": {"Y": -8.48}, "in_equilibrium_with": ["O₂ gas at 1000 K and 1 bar", "solid RbTbO₂ (structure by analogy)", "solid Rb₂O₂ from the Materials Project"]}, "opposite_growth": {"chemical_potentials_from_elements_at_0_K_eV": {"Y": -3.28}, "in_equilibrium_with": ["elemental Rb", "solid RbYO₂ from the Materials Project", "solid Tb₁₁Y₅O₂₄ (structure by analogy)"], "adds_to_formation_energy_eV": 5.2}, "unpaired_electrons": {"-2": 1, "-3": 0}, "capture_of_a_carrier": {"charge_before": -2, "captures": "electron", "zero_phonon_line_eV": 2.85, "relaxation_energy_eV": 0.85, "mean_phonon_energy_meV": 41, "huang_rhys_factor": 20.8, "classical_barrier_to_nonradiative_capture_eV": 1.17, "emission_peak_if_radiative_eV": 2.0, "emission_width_at_300_K_eV": 0.54}}, "ground_state": {"method": "r²SCAN", "program": "our DFT code", "energy_above_hull_meV_per_atom": 0, "magnetic_order_without_4f_moments": "none"}, "notes_on_the_results": {"notes": ["The level (−1/−2) isn't given: a further hole may well be held like the one before it, but this method can't show how deeply. At the level (−2/−3) the hole is localised on a single O (one with 3 Rb and 2 Y neighbours). Its energy is taken from the orbital that it empties, in the distorted cell with that orbital filled, since r²SCAN would spread it out, and moves with the valence-band top from r²SCAN to HSE06.", "At a charge of −3, its 6 nearest O (at first 2.32 Å away) move about 0.35 Å outwards. At a charge of 0, with three unpaired electrons and 84% of the atoms' spin on six O, its 6 nearest O (at first 2.32 Å away) move about 0.3 Å outwards. At a charge of +1, with two unpaired electrons and 72% of the atoms' spin on four O, one O atom nearby moves 2.1 Å, and then has 1 O at 1.43 Å. At a charge of +3, with two unpaired electrons and 90% of the atoms' spin on six O, one O atom nearby moves 1.7 Å, and then has 1 O at 1.40 Å, while one other O atom moves 1.6 Å, and 4 atoms have between them formed 2 O–O bonds of 1.40 Å. At a charge of −2 the defect has the localised hole. 78% of its orbital is on one O, with 7% on one Rb nearby. The O's 2 bonds to Y, of 2.23 Å, lengthen by 0.18 Å, and its 3 bonds to Rb, of 2.65 to 2.82 Å, lengthen by between 0.02 and 0.05 Å.", "At a charge of −2 the defect can capture an electron from the conduction-band bottom, which frees 2.85 eV. The atoms then move, by 2.6 amu^½ Å in mass-weighted distance, and give 0.85 eV to phonons, so the emission peaks at 2.00 eV. Of that relaxation, 0.24 eV is the correction for the cell's size, mostly for the ions' polarisation beyond it. The motion and its forces are only those within the cell. By the forces that set off that motion, the phonons' mean energy is 41 meV, and so the Huang–Rhys factor is 21. That makes the band 0.44 eV wide at half its height in the cold, and 0.54 eV at 300 K. The two states' parabolas cross 1.2 eV up, which is the classical barrier to capture without light. Any error in HSE06's gap passes into these energies. Stiff modes rule the phonons' mean energy, so the Huang–Rhys factor is a lower bound. In our tests in GaN, this method's emission peaks were 0.15 to 0.9 eV too low.", "These further numbers aren't settled. States at a charge of +2 and −1 aren't counted, since this method can't put a further, loosely held hole on the same footing as the trapped first one. If they are counted, then by r²SCAN's own states, at +3, +2, +1, 0, −1, −2 and −3, without the trapped one, (+3/+2) lies 0.00 eV inside the valence band, (+2/+1) lies 0.60 eV above the valence-band top, (0/−1) lies 1.23 eV above the valence-band top and (−1/−2) lies 1.65 eV above the valence-band top.", "By this method a hole also traps itself in the perfect crystal, by 0.50 eV, so no more than the rest of its depth binds it to the defect. Whether a charge more positive than −1 is stable isn't known, since that turns on an energy that this method can't give.", "These numbers aren't settled, and are only for information. The charges that came out stable are +3, +1, 0, −2 and −3. With the Fermi level at the valence-band top, the formation energy came out at 5.11 eV at a charge of 0 and 7.40 eV or less at −1. A bound isn't a run's energy, but that of the next charge with a weakly bound carrier added. Counted from the valence-band top, the runs put the level (+3/+1) at 0.30 eV, the level (+1/0) at 0.90 eV and the level (0/−2) at 1.27 eV.", "O₂ is taken as no richer than at 1000 K and 1 bar, and all else is at 0 K. With the Fermi level less than 1.94 eV below the conduction-band bottom its energy is below zero, so it would form until it had pushed the Fermi level back.", "The size correction reaches 1.8 eV, so the energy at a charge of −3 is less sure. Each charge's spin was chosen at a k-point that splits degenerate levels, and in PBEsol unless another came close there, so a higher one may be the true one. Only the nearest neighbours are listed, so longer bonds may be left out. HSE06 often makes so wide a gap too narrow, by a few tenths of an eV or, in the widest, by over 2 eV, so levels may lie further from one edge or both than is given, and one just inside the true gap may be missed. The edges' error also passes into the formation energies of charged states, and of those with a shallow or localised carrier."]}, "run_times": {"this_property": ["Our DFT code, r²SCAN single point (8 atoms, 98 k-points): 7 s on 4 vCPUs (Intel Xeon).", "Our DFT code, HSE06 single point with band energies (8 atoms, 54 k-points, bands at 2 k-points): 17 s on 16 vCPUs (AMD EPYC).", "Our DFT code, r²SCAN single point with band energies (8 atoms, 225 k-points, bands at 4 k-points): 11 s on 4 vCPUs (Intel Xeon).", "Our DFT code, r²SCAN DFPT Γ-point phonons, permittivity and Born charges with their ground state (8 atoms, 98 k-points, 128-point k-mesh for the field's response in a reduced basis, 576-point k-mesh for the sum of the electric susceptibility): 57 s on 16 vCPUs (AMD EPYC).", "pydefect, finite-size charge corrections, 60 runs: 2 to 4 s each on 4 vCPUs, summing to 2.5 min.", "Its runs, timed or not, include those on the perfect crystal, and any on an element, but not those behind its hull of competing phases."]}}